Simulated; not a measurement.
{"formula": "Sr5PbS6", "space_group": "C2/m", "property": "orbital make-up of the electronic states", "method": {"name": "r²SCAN+rVV10, with Löwdin's projections of the states", "program": "our DFT code", "known_error": "In our tests on 61 crystals, our DFT code and VASP agreed within 0.05 eV on a centre and 1 point on a share nine times in ten, but another choice of orbitals often changes a share by 10 to 60% of itself, and typically moves a centre by 0.1 eV, or by 0.3 for an early metal's d and 0.7 for a metal's p."}, "notes": ["Our DFT code projects the states on free atoms' orbitals, made orthogonal by Löwdin's method, and our own script averages over energy, so counts and shares are approximate.", "A shell's centre is the mean energy of the middle 80% of its filled states, over all its element's atoms, and its marks are the means around their 10% and 90% points. Its count includes its share of the bonds, so a formally empty shell has one too.", "Energies are from the valence-band top, and states are counted down to −17 eV. A shell may have gaps between its marks, so its centre is a mean and needn't be a level. Weight in a distant band can pull a mark far out, and the centre too.", "The shares of the highest filled and the lowest empty state are means over any states that are degenerate with them. Those within 0.3 eV can differ, since a flatter band nearby can outweigh that state.", "The rest of the states lies in shells that aren't named, such as most elements' outer s, or in no orbital, as between the atoms. Most metals' empty p shells aren't projected on, so their neighbours' counts and shares take in part of that weight.", "The empty d shell of Sr is projected on for the shares, and not for the counts.", "The d shell of Sr is wide enough to take in part of the neighbours' states, so its weight in the filled states can be too high.", "These states are calculated without spin–orbit coupling, which would split Pb 6p.", "The remaining notes are on the crystal's structure and ground state.", "The gap in r²SCAN+rVV10 is typically 20 to 30% too narrow, by our tests."], "structure": {"cell": {"a": 7.358, "b": 12.744, "c": 7.356, "beta": 109.47}, "sites": [["Sr", "2a", 0, 0, 0], ["Sr", "4g", 0, 0.3347, 0], ["Sr", "4h", 0, 0.167, 0.5], ["Pb", "2d", 0, 0.5, 0.5], ["S", "4i", 0.2487, 0, 0.7505], ["S", "8j", 0.249, 0.1673, 0.2491]], "relaxed_in": "r²SCAN+rVV10", "starting_structure": "a calculated one from the Alexandria database"}, "values": {"filled_shells": {"Pb 6s": {"electrons_per_atom": 2.0, "centre_eV": -6.25, "lower_mark_eV": -8.5, "upper_mark_eV": -0.3}, "Pb 6p": {"electrons_per_atom": 1.6, "centre_eV": null, "lower_mark_eV": null, "upper_mark_eV": -1.6}, "S 3p": {"electrons_per_atom": 5.4, "centre_eV": -1.35, "lower_mark_eV": -2.4, "upper_mark_eV": -0.6}}, "shares_within_0.3_eV_of_the_valence_band_top_percent": {"S 3p": 67, "Pb 6s": 18, "Sr 4d": 12, "the rest": 2}, "shares_within_0.3_eV_of_the_conduction_band_bottom_percent": {"Sr 4d": 92, "S 3p": 3, "the rest": 5}, "shares_of_the_highest_filled_state_percent": {"S 3p": 65, "Pb 6s": 20, "Sr 4d": 13, "the rest": 2}, "shares_of_the_lowest_empty_state_percent": {"Sr 4d": 94, "S 3p": 1, "the rest": 5}}, "ground_state": {"method": "r²SCAN+rVV10", "program": "our DFT code", "energy_above_hull_meV_per_atom": 6, "magnetic_order": "none"}, "notes_on_the_results": {"notes": ["Part of Pb 6p lies far down, among the s bands, which pull its lower mark down to −11.0 eV, and can pull its centre too, which comes out at −3.26 eV, so neither is given as a value."]}, "run_times": {"this_property": ["Our DFT code, r²SCAN+rVV10 single point with density of states, 2 runs (12 atoms, 4×4×4 k-mesh, 648-point k-mesh for the density of states): 21 to 22 s each on 16 vCPUs (AMD EPYC).", "Of these, the runs added for the analysis of the shells (methods run: r²SCAN+rVV10) used 5.6 vCPU-minutes.", "Of these, the runs added for the analysis of the band edges (methods run: r²SCAN+rVV10) used 5.9 vCPU-minutes.", "A calculation may also rest on runs that weren't added for it."]}}